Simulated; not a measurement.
{"material": "amorphous SiO₂/largely crystalline HfO₂ with an oxide layer of 75% Ti and 25% In", "family": "dipole layers between amorphous silica and largely crystalline hafnia", "design": {"dopant": "In", "codopant": "Ti", "share": 75}, "added_cations_1e14_per_cm2": {"In": 1.81, "Ti": 5.44}, "method": "Learned potentials made this structure. NEP89 quenched the two films, and PET-MAD relaxed them, and then, with every mass set to 25 u, melted the middle of the stack at 5000 K, held it at 3200 K for 4.5 ps, cooled it to 1400 K in 9 ps and then to 100 K, and relaxed it. r²SCAN at 500 eV (PAW, Γ point, dipole correction) then relaxed it for up to 12 steps, towards 0.12 eV/Å. Atoms tagged 0 stayed where the potentials put them, and those tagged 2 moved as one body. The undoped stacks' and crystalline oxides' values were calculated beforehand in the DFT code, with the same PAW files. A threshold shift is the vacuum step of a blank, which is the same stack with a layer of HfO₂, less this stack's.", "check_against_measurements": "This method missed its check: for six elements, differences between mean shifts were 0.32 V off, where 0.25 was allowed and predicting no change gives 0.44. That supports a large change's direction, and not its size. The other quantities are unchecked. No measured shift was compared for In. Measured with Ti alone, in other stacks: about +0.25 V for 1 nm of its oxide (Maeng et al., Applied Physics Letters 96, 082905, 2010).", "limits": "There is no silicon channel, gate metal or fixed charge, and the layer was put at the interface by hand. The potentials have no explicit long-range electrostatics. PET-MAD's energies favour large dipoles more than r²SCAN's do, so it probably exaggerates differences between layers. The slab's free faces can set its gap. The melt's height is fixed by an assumed volume for each oxide, which the added thickness mostly repeats.", "note": "This is one small glass. Its step scatters from glass to glass by 0.6 to 1.2 V, depending on the layer, so only the mean of many is a prediction. A state's shares are as the DFT code divides it among the atoms, and another division would give other shares.", "zero_of_the_shifts": "The blank only adds HfO₂ to HfO₂, which should shift nothing, yet its vacuum step lies 0.26 ± 0.05 V from that of the stack with no layer, for an unknown cause. So the zero of these shifts is unsure by about that much, and those from the blank were mostly more negative than the measured ones. This layer's mean shift is negative from the blank and positive from the stack with no layer, so the calculation doesn't show which way it moves a threshold.", "threshold_shift_of_all_cells_V": {"mean": -0.133, "standard_error": 0.06, "cells": 127, "mean_from_the_stack_with_no_layer": 0.128}, "r2SCAN": {"vacuum_step_hafnia_less_silica_eV": -0.8, "slab_gap_eV": 2.892, "highest_filled_state_shares": {"O": 0.95, "Si": 0.0, "Hf": 0.03, "Ti": 0.01, "In": 0.0}, "lowest_empty_state_shares": {"O": 0.21, "Si": 0.02, "Hf": 0.02, "Ti": 0.74, "In": 0.01}, "threshold_shift_V": -0.771, "largest_force_left_eV_per_angstrom": 0.578, "dopants": {"In": {"effective_coordination_number": 4.78, "oxygen_bond_angstrom": 2.152, "share_of_its_oxygens_on_Si": 0.0, "share_of_its_oxygens_on_Hf": 0.9}, "Ti": {"effective_coordination_number": 4.6, "oxygen_bond_angstrom": 1.888, "share_of_its_oxygens_on_Si": 0.32, "share_of_its_oxygens_on_Hf": 0.61}}, "Si_O_Si_bridges": 42, "oxygens_on_one_Si": 11, "O_O_bonds": 0}, "structure_from_the_learned_potentials": {"cell_angstrom": [10.5, 10.5, 29.0], "elements": "O Si Si O O Si Si O O Si O O O O O O Si Si O O O O O Si O O O O O Si O O Si Si Si O O O O O Si O Si O O Si O Si O O O O O O Si Si Si O Si O Si O O O O O Si Si Si O O O O O O O Hf O O Hf Hf O Hf O Hf O O Hf O O O Hf O O Hf O Hf O O Hf O O O O Hf O O O Hf Hf O O O Hf O Hf O Hf O O O Hf O Hf O Hf O O O Hf O O Hf O O Hf O Hf O O O Hf O O O O O Ti Ti O O O Ti O O In O O O Ti Ti In Ti O O O O", "tags": "01110110100100100000110011110000010110001101001101000110001101001101100012212112121121211212222111121122221221122221211121122112121112212211212211111111111111111111111", "positions_angstrom": [[3.617, 1.126, 7.402], [9.659, 1.316, 14.667], [10.281, 2.141, 11.909], [9.495, 1.639, 10.537], [2.63, 7.328, 5.575], [6.118, 5.352, 12.126], [2.728, 1.52, 11.4], [6.095, 4.151, 5.812], [7.439, 5.78, 12.979], [1.507, 3.139, 6.198], [9.418, 0.23, 6.029], [1.908, 8.361, 9.959], [2.141, 4.634, 5.959], [0.182, 6.115, 6.021], [5.985, 2.663, 10.087], [10.441, 2.784, 5.865], [6.279, 2.517, 6.002], [1.749, 6.162, 6.351], [7.219, 9.412, 6.88], [8.988, 1.961, 7.952], [2.335, 10.448, 11.585], [10.305, 2.632, 15.363], [2.459, 2.173, 5.301], [8.832, 9.543, 6.981], [4.859, 2.799, 15.476], [4.582, 7.992, 11.432], [8.541, 7.833, 10.632], [10.498, 9.316, 11.447], [9.32, 8.074, 6.585], [2.61, 7.685, 8.67], [4.846, 8.746, 6.342], [6.202, 2.205, 7.601], [6.778, 5.261, 6.802], [9.35, 8.346, 12.01], [9.443, 6.507, 6.957], [8.257, 9.065, 12.917], [10.169, 1.077, 13.127], [1.699, 2.822, 7.793], [9.465, 6.393, 8.588], [7.808, 2.2, 5.55], [1.278, 9.739, 10.56], [6.165, 6.135, 10.604], [3.26, 8.761, 6.118], [8.897, 5.116, 10.814], [5.09, 1.649, 5.286], [9.194, 1.832, 6.327], [3.048, 1.607, 9.843], [4.21, 7.342, 12.986], [9.324, 9.931, 8.48], [6.125, 3.755, 12.28], [3.969, 6.852, 8.984], [2.619, 8.9, 7.596], [6.53, 4.688, 8.302], [0.807, 0.348, 9.433], [5.668, 2.349, 11.632], [3.077, 2.262, 8.429], [6.088, 8.315, 7.248], [6.265, 6.781, 6.758], [8.79, 6.417, 10.0], [1.392, 2.41, 11.702], [3.602, 1.123, 5.771], [4.117, 2.019, 12.069], [8.343, 5.433, 6.458], [1.749, 6.509, 7.958], [5.029, 7.937, 14.243], [1.362, 4.188, 17.874], [5.746, 3.326, 8.679], [9.766, 0.91, 9.088], [5.18, 7.371, 10.021], [5.972, 8.356, 8.881], [3.092, 10.142, 5.268], [4.138, 3.494, 8.529], [4.112, 9.661, 19.872], [0.221, 7.951, 21.708], [0.27, 9.702, 23.663], [6.903, 9.514, 16.409], [1.636, 9.701, 22.188], [1.442, 1.107, 18.266], [0.372, 8.083, 14.838], [6.884, 2.694, 22.207], [0.128, 7.983, 19.495], [5.473, 0.949, 21.718], [7.866, 2.679, 18.358], [8.03, 1.273, 14.513], [9.476, 4.445, 23.299], [1.218, 6.162, 20.082], [8.328, 9.698, 23.728], [5.073, 4.484, 19.699], [4.09, 6.254, 19.371], [7.996, 4.444, 21.92], [7.24, 3.002, 16.473], [6.884, 6.195, 22.206], [3.071, 9.699, 23.723], [8.33, 6.198, 23.728], [1.635, 2.7, 22.186], [3.857, 1.084, 18.102], [5.28, 7.98, 19.57], [9.362, 9.68, 19.849], [10.073, 5.29, 14.406], [6.888, 9.696, 22.202], [6.636, 9.753, 19.984], [1.4, 9.687, 19.972], [5.514, 2.694, 23.679], [5.469, 4.444, 21.72], [1.634, 6.201, 22.188], [2.75, 7.951, 21.904], [7.046, 6.18, 16.478], [7.999, 7.946, 21.915], [9.474, 7.947, 23.298], [5.738, 7.809, 16.153], [5.713, 0.024, 14.202], [5.47, 7.94, 21.72], [8.329, 2.694, 23.732], [9.476, 0.947, 23.297], [5.515, 6.192, 23.679], [2.727, 9.795, 18.297], [0.219, 4.449, 21.707], [5.232, 0.933, 19.641], [9.682, 8.658, 17.626], [1.436, 2.843, 20.061], [0.272, 2.7, 23.664], [10.437, 0.957, 19.6], [6.591, 2.646, 20.05], [4.218, 4.448, 23.301], [5.514, 9.696, 23.67], [0.086, 4.522, 19.534], [6.543, 0.998, 18.068], [2.753, 0.948, 21.902], [6.953, 7.83, 18.331], [4.218, 7.947, 23.301], [4.471, 6.072, 16.281], [6.566, 6.154, 20.082], [7.921, 9.772, 18.248], [2.749, 4.453, 21.904], [0.27, 6.198, 23.665], [0.061, 4.354, 16.209], [0.224, 0.954, 21.706], [4.219, 0.947, 23.299], [9.216, 4.46, 17.696], [9.27, 6.342, 19.303], [8.001, 0.946, 21.912], [5.54, 4.306, 16.431], [3.072, 2.699, 23.715], [3.072, 6.201, 23.72], [6.559, 4.492, 18.322], [1.564, 5.784, 15.768], [2.078, 9.786, 16.388], [1.064, 6.664, 14.181], [2.726, 2.582, 18.618], [10.08, 6.945, 12.534], [1.648, 7.864, 18.073], [9.048, 1.011, 18.059], [9.143, 5.206, 12.777], [4.44, 8.447, 17.643], [9.405, 2.83, 19.771], [6.138, 1.198, 15.901], [4.003, 3.973, 17.9], [3.992, 2.679, 20.021], [6.668, 1.134, 11.94], [0.424, 9.19, 16.288], [7.66, 6.098, 18.346], [2.829, 6.142, 17.578], [7.171, 0.081, 13.326], [10.038, 0.048, 15.555], [9.578, 3.465, 12.504], [2.604, 7.19, 13.268], [4.737, 5.805, 12.788]]}, "structure_after_r2SCAN": {"cell_angstrom": [10.5, 10.5, 29.0], "elements": "O Si Si O O Si Si O O Si O O O O O O Si Si O O O O O Si O O O O O Si O O Si Si Si O O O O O Si O Si O O Si O Si O O O O O O Si Si Si O Si O Si O O O O O Si Si Si O O O O O O O Hf O O Hf Hf O Hf O Hf O O Hf O O O Hf O O Hf O Hf O O Hf O O O O Hf O O O Hf Hf O O O Hf O Hf O Hf O O O Hf O Hf O Hf O O O Hf O O Hf O O Hf O Hf O O O Hf O O O O O Ti Ti O O O Ti O O In O O O Ti Ti In Ti O O O O", "tags": "01110110100100100000110011110000010110001101001101000110001101001101100012212112121121211212222111121122221221122221211121122112121112212211212211111111111111111111111", "positions_angstrom": [[3.617, 1.126, 7.402], [9.588, 1.628, 14.602], [10.232, 2.199, 11.866], [9.466, 1.654, 10.508], [2.63, 7.328, 5.575], [6.028, 5.445, 12.156], [2.667, 1.54, 11.382], [6.095, 4.151, 5.812], [7.405, 5.766, 12.977], [1.507, 3.139, 6.198], [9.418, 0.23, 6.029], [1.854, 8.376, 9.933], [2.141, 4.634, 5.959], [0.182, 6.115, 6.021], [5.984, 2.613, 10.093], [10.441, 2.784, 5.865], [6.279, 2.517, 6.002], [1.749, 6.162, 6.351], [7.219, 9.412, 6.88], [8.988, 1.961, 7.952], [2.256, 10.472, 11.565], [10.319, 2.95, 15.183], [2.459, 2.173, 5.301], [8.832, 9.543, 6.981], [4.667, 3.879, 14.97], [4.569, 8.164, 11.266], [8.383, 7.971, 10.562], [10.368, 9.456, 11.314], [9.32, 8.074, 6.585], [2.61, 7.685, 8.67], [4.846, 8.746, 6.342], [6.202, 2.205, 7.601], [6.778, 5.261, 6.802], [9.181, 8.566, 11.947], [9.443, 6.507, 6.957], [8.144, 9.311, 12.885], [10.134, 1.181, 13.118], [1.699, 2.822, 7.793], [9.465, 6.393, 8.588], [7.808, 2.2, 5.55], [1.225, 9.776, 10.505], [6.066, 6.153, 10.626], [3.26, 8.761, 6.118], [8.884, 5.241, 10.773], [5.09, 1.649, 5.286], [9.194, 1.832, 6.327], [3.033, 1.602, 9.833], [4.231, 7.667, 12.825], [9.324, 9.931, 8.48], [5.894, 3.859, 12.224], [3.969, 6.852, 8.984], [2.619, 8.9, 7.596], [6.53, 4.688, 8.302], [0.817, 0.396, 9.36], [5.608, 2.368, 11.659], [3.077, 2.262, 8.429], [6.088, 8.315, 7.248], [6.265, 6.781, 6.758], [8.836, 6.573, 10.006], [1.338, 2.453, 11.638], [3.602, 1.123, 5.771], [4.043, 2.033, 12.062], [8.343, 5.433, 6.458], [1.749, 6.509, 7.958], [5.087, 8.522, 13.877], [1.488, 4.83, 17.585], [5.746, 3.326, 8.679], [9.758, 0.918, 9.077], [5.18, 7.394, 9.978], [5.972, 8.356, 8.881], [3.092, 10.142, 5.268], [4.138, 3.494, 8.529], [4.049, 10.471, 19.503], [0.189, 8.7, 21.302], [0.237, 10.451, 23.257], [7.298, 9.874, 15.748], [1.603, 10.449, 21.782], [1.477, 1.875, 17.892], [0.37, 8.607, 14.421], [6.852, 3.442, 21.801], [0.102, 8.675, 19.106], [5.441, 1.697, 21.312], [7.861, 3.392, 17.913], [7.96, 1.689, 14.462], [9.444, 5.193, 22.893], [1.213, 6.877, 19.63], [8.296, 10.447, 23.322], [5.108, 5.249, 19.299], [4.087, 7.029, 18.992], [7.963, 5.192, 21.514], [7.078, 3.782, 16.08], [6.852, 6.943, 21.8], [3.039, 10.447, 23.317], [8.298, 6.946, 23.322], [1.603, 3.448, 21.78], [3.913, 1.866, 17.619], [5.228, 8.804, 19.193], [9.343, 10.39, 19.347], [10.259, 5.535, 14.13], [6.855, 10.444, 21.796], [6.625, 10.512, 19.561], [1.356, 10.407, 19.537], [5.482, 3.442, 23.273], [5.436, 5.192, 21.314], [1.602, 6.949, 21.782], [2.718, 8.7, 21.498], [6.971, 6.926, 16.109], [7.967, 8.694, 21.509], [9.442, 8.695, 22.892], [5.702, 8.593, 15.81], [5.422, 0.501, 14.531], [5.438, 8.688, 21.314], [8.297, 3.442, 23.326], [9.444, 1.696, 22.891], [5.483, 6.941, 23.273], [2.713, 10.604, 17.855], [0.187, 5.198, 21.301], [5.276, 1.642, 19.208], [9.614, 9.007, 17.297], [1.394, 3.541, 19.697], [0.239, 3.448, 23.258], [10.426, 1.681, 19.206], [6.568, 3.356, 19.582], [4.185, 5.196, 22.895], [5.482, 10.445, 23.263], [0.052, 5.185, 19.16], [6.548, 1.612, 17.539], [2.72, 1.697, 21.496], [6.856, 8.626, 17.933], [4.185, 8.696, 22.895], [4.379, 6.941, 16.032], [6.539, 6.951, 19.691], [8.022, 10.443, 17.667], [2.716, 5.201, 21.498], [0.238, 6.946, 23.259], [0.234, 4.707, 15.909], [0.191, 1.702, 21.3], [4.187, 1.695, 22.893], [9.346, 4.95, 17.256], [9.231, 6.926, 18.936], [7.969, 1.695, 21.506], [5.507, 5.24, 16.052], [3.04, 3.448, 23.309], [3.04, 6.95, 23.314], [6.629, 5.287, 17.963], [1.525, 6.398, 15.547], [2.006, 10.447, 15.978], [1.026, 7.093, 13.889], [2.754, 3.331, 18.28], [9.948, 7.15, 12.38], [1.615, 8.624, 17.644], [9.053, 1.761, 17.669], [9.117, 5.286, 12.671], [4.455, 9.374, 17.274], [9.348, 3.537, 19.425], [5.696, 2.225, 15.596], [4.088, 4.722, 17.551], [3.983, 3.407, 19.652], [6.542, 1.196, 12.226], [0.482, 9.542, 15.991], [7.613, 6.922, 17.987], [2.739, 6.823, 17.325], [7.013, 0.222, 13.772], [9.867, 0.406, 15.594], [9.508, 3.534, 12.425], [2.622, 7.522, 13.056], [4.79, 6.127, 12.908]]}, "run_times": ["melt and quench of 2 cells with the learned potential PET-MAD, 64 runs (167 atoms): 2,274 to 6,223 s each on 4 vCPUs (AMD EPYC, Intel Xeon).", "r²SCAN relaxation, 128 runs (167 atoms): 106 to 886 s each on 16 vCPUs (AMD EPYC, Intel Xeon).", "HSE06 single point, 4 runs (167 atoms): 436 to 831 s each on 16 vCPUs (AMD EPYC, Intel Xeon)."]}